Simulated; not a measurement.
{"formula": "Rb2KCaCl5", "space_group": "Immm", "property": "relaxed structure and formation energy", "method": {"name": "r²SCAN+rVV10", "program": "dft"}, "notes": ["A learned potential took the relaxation's first steps, and DFT finished it. No distortion of lower symmetry was looked for, except any that an order of spins or orbitals brings, so the crystal may be unstable against one.", "The hull is built from a list of measured and predicted phases of these elements, in the same method. Most of those were relaxed by a learned potential and then loosely by DFT, which in a few left the potential's cell as it was.", "A label such as Cl1 counts that element's sites, in the structure's order.", "The formation energy is relative to bcc Rb, bcc K, fcc Ca and Cl₂ molecules.", "Our list of phases has no other structure of this formula, so none was compared.", "The gap of a halide in r²SCAN+rVV10 is typically 25 to 35% too narrow, by our tests."], "structure": {"cell": {"a": 5.168, "b": 7.435, "c": 15.597}, "sites": [["Rb", "4i", 0, 0, 0.2933], ["K", "2b", 0, 0.5, 0.5], ["Ca", "2d", 0.5, 0, 0.5], ["Cl", "2c", 0.5, 0.5, 0], ["Cl", "8l", 0, 0.2469, 0.1251]], "relaxed_in": "r²SCAN+rVV10", "before_relaxation": {"source": "a calculated one from the Alexandria database", "space_group": "Immm", "cell": {"a": 5.269, "b": 7.642, "c": 15.832}, "sites": [["Rb", "4i", 0, 0, 0.292], ["K", "2b", 0, 0.5, 0.5], ["Ca", "2d", 0.5, 0, 0.5], ["Cl", "2c", 0.5, 0.5, 0], ["Cl", "8l", 0, 0.2503, 0.1248]]}}, "values": {"formation_energy_eV_per_atom": -2.418, "energy_above_hull_meV_per_atom": 74, "cohesive_energy_eV_per_atom": 3.68, "band_gap_eV": 4.95, "gap_is_direct": false, "least_direct_gap_eV": 4.96, "density_g_per_cm3": 2.37, "volume_Å3_per_atom": 33.3, "magnetic_order": "none", "dimensions_of_bonding": 3, "is_polar": false, "nearest_neighbours_Å": {"Ca–Cl": 2.58, "Rb–Cl": 3.2, "K–Cl": 3.72}, "neighbours": {"Rb": "7 Cl (2 at 3.20, 1 at 3.22 and 4 at 3.44 Å)", "K": "10 Cl at 3.72 Å", "Ca": "6 Cl (2 at 2.58 and 4 at 2.71 Å) [CaCl₆ octahedron]", "Cl1": "2 Ca at 2.58 Å (180° apart), 2 Rb at 3.22 Å and 2 K at 3.72 Å", "Cl2": "1 Ca at 2.71 Å, 3 Rb (1 at 3.20 and 2 at 3.44 Å) and 2 K at 3.72 Å"}, "lowest_mixture_of_other_formulas": [{"formula": "Rb3KCaCl6", "space_group": "R-3c", "share_of_atoms": 0.611, "formation_energy_eV_per_atom": -2.46, "structure_is_by_analogy": true}, {"formula": "RbCaCl3", "space_group": "Pnma", "share_of_atoms": 0.278, "formation_energy_eV_per_atom": -2.646, "structure_is_from": "Alexandria"}, {"formula": "KCl", "space_group": "Fm-3m", "share_of_atoms": 0.111, "formation_energy_eV_per_atom": -2.288, "structure_is_from": "the Materials Project"}], "energy_above_that_mixture_meV_per_atom": 74}, "notes_on_the_results": {"notes": ["Through its 6 Cl, Ca shares corners with 2 Ca (Ca–Cl–Ca 180°). That count leaves out Rb and K.", "No moments survive from a start with parallel spins.", "The band gap is indirect, from the zone-boundary point k = (0, 0, 1) to Γ. The least direct gap lies at Γ. Here k is in the reciprocal axes of the conventional cell."], "on_the_method": {"known_error": "On compounds with a large volume per atom in our tests, it missed measured formation enthalpies by 0.06 eV per atom and volumes by 1.7% on average. Its competing phases and elements may have used any of our builds. Put on one zero, their energies agreed within 0.13 meV per atom in nine of ten, but about one magnetic run in fifty ended in another state."}}, "run_times": {"relaxation_and_ground_state": ["The learned potential PET-MAD, first guess at the structure, which DFT may not use (9 atoms): 11 s on 4 vCPUs (AMD EPYC).", "r²SCAN+rVV10 single point (9 atoms, 36 k-points, spin-polarised): 19 s on 4 vCPUs (Intel Xeon).", "r²SCAN+rVV10 relaxation (9 atoms, 36 k-points, 5 steps): 19 s on 4 vCPUs (Intel Xeon).", "r²SCAN+rVV10 relaxation (9 atoms, 135 k-points, 2 steps): 9 s on 16 vCPUs (Intel Xeon).", "r²SCAN+rVV10 single point with band energies (9 atoms, 45 k-points, bands at 61 k-points): 12 s on 16 vCPUs (Intel Xeon).", "r²SCAN+rVV10 single point with band energies (9 atoms, 45 k-points, bands at 8 k-points): 13 s on 4 vCPUs (Intel Xeon).", "Together these used 9.7 vCPU-minutes."]}}